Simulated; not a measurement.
{"formula": "FeSO3", "space_group": "R-3", "property": "relaxed structure and formation energy", "method": {"name": "r²SCAN+U (U = 2.5 eV on Fe)", "program": "dft", "known_error": "On oxides and halides with a U in our tests, it missed measured formation enthalpies by 0.03 eV per atom and volumes by 1% on average. Its competing phases and elements may have used one too. Put on one zero, their energies agreed within 0.13 meV per atom in nine of ten, but about one magnetic run in fifty ended in another state."}, "notes": ["A learned potential took the relaxation's first steps, and DFT finished it. No distortion of lower symmetry was looked for, except any that an order of spins or orbitals brings, so the crystal may be unstable against one.", "The hull is built from a list of measured and predicted phases of these elements, in the same method. Most of those were relaxed by a learned potential and then loosely by DFT, which in a few left the potential's cell as it was.", "The energies of the metals with a U, and of O₂, F₂ and Cl₂, each have a shift that is fitted to measured formation enthalpies.", "A label such as O1 counts that element's sites, in the structure's order.", "The formation energy is relative to Fe's fitted energy, orthorhombic S₈ and O₂'s fitted energy.", "Our list of phases has no other structure of this formula, so none was compared.", "In our tests on oxides, the gap in r²SCAN with a U missed measured ones by 0.5 eV on average, and was about as often too wide as too narrow.", "r²SCAN+U can choose the wrong magnetic order, or give one to a crystal that really has none."], "caution": "Some of these results are doubtful; see the notes after them.", "structure": {"cell": {"a": 12.799, "c": 7.811}, "sites": [["Fe", "18f", 0.0481, 0.2729, 0.0869], ["S", "18f", 0.0122, 0.1696, 0.6943], ["O", "18f", 0.017, 0.7328, 0.3674], ["O", "18f", 0.0377, 0.856, 0.1201], ["O", "18f", 0.0903, 0.8507, 0.7222]], "relaxed_in": "r²SCAN+U (U = 2.5 eV on Fe)", "before_relaxation": {"source": "a measured one from the Crystallography Open Database", "space_group": "R-3", "cell": {"a": 12.748, "c": 7.841}, "sites": [["Fe", "18f", 0.0463, 0.2721, 0.0859], ["S", "18f", 0.0123, 0.1689, 0.6937], ["O", "18f", 0.0167, 0.7336, 0.3677], ["O", "18f", 0.0378, 0.8571, 0.121], ["O", "18f", 0.0902, 0.8503, 0.722]]}}, "values": {"formation_energy_eV_per_atom": -1.44, "energy_above_hull_meV_per_atom": 83, "band_gap_eV": 3.34, "gap_is_direct": true, "least_direct_gap_eV": 3.34, "density_g_per_cm3": 3.67, "volume_Å3_per_atom": 12.31, "magnetic_order": "antiferromagnetic", "kind_of_order_is_decided_in_this_method": true, "net_moment_μB_per_formula_unit": 0.0, "dimensions_of_bonding": 3, "is_polar": false, "nearest_neighbours_Å": {"S–O": 1.53, "Fe–O": 2.09}, "neighbours": {"Fe": "6 O at 2.09 to 2.25 Å [FeO₆ octahedron, angles 74 to 112°]", "S": "3 O (1 at 1.53 and 2 at 1.55 Å)", "O1": "1 S at 1.55 Å and 2 Fe at 2.11 and 2.16 Å", "O2": "1 S at 1.55 Å and 2 Fe at 2.09 and 2.17 Å", "O3": "1 S at 1.53 Å and 2 Fe at 2.17 and 2.25 Å"}, "shortest_distances_of_other_pairs_Å": {"Fe–Fe": 3.34}, "lowest_mixture_of_other_formulas": [{"formula": "FeSO4", "space_group": "Cmcm", "share_of_atoms": 0.72, "formation_energy_eV_per_atom": -1.642, "structure_is_from": "the Materials Project"}, {"formula": "Fe2O3", "space_group": "R-3c", "share_of_atoms": 0.2, "formation_energy_eV_per_atom": -1.703, "structure_is_from": "the Materials Project"}, {"formula": "S", "share_of_atoms": 0.08}], "energy_above_that_mixture_meV_per_atom": 83}, "measured": ["Measured at an unlisted temperature: a = 12.748 Å and c = 7.841 Å (Bugli and Carré, Acta Crystallographica B 36, 1297, 1980; COD 2106264). The relaxed volume is 0.4% larger. In the measured cell, the relaxed fractional coordinates put every atom within 0.03 Å of its measured place.", "Measured: volume 12.26 Å³/atom (diffraction)."], "notes_on_the_results": {"notes": ["One compound that might be among its lowest competing phases, Fe₇S₈ (from the Materials Project, space group P3_121, with 45 atoms in its primitive cell), went uncalculated, so the energy above the hull may be too low.", "Through its 6 O, Fe shares edges with 2 Fe, and corners with 2 Fe (Fe–O–Fe 110°) and 6 S. Through its 3 O, S shares corners with 6 Fe.", "Occupations of the d shells' natural orbitals, out of 1 for each spin, with U = 2.5 eV on Fe: Fe, majority 1.00 × 3, 0.99 × 2 and minority 0.99, 0.10, 0.08, 0.03, 0.02.", "The electrons with a U may settle in several states, and this is the lowest that a search found in this cell.", "The band gap is direct, at a point near k = (0.13, 0.6, 0.48). The valence bands are as high at the zone-boundary point k = (0, 1, 0.5), to within 0.01 eV. The conduction bands are as low at the zone-boundary point k = (0.5, 0.5, 0), to within 0.01 eV. Here k is in the reciprocal axes of the conventional cell."]}, "run_times": {"relaxation_and_ground_state": ["The learned potential PET-OMat, first guess at the structure, which DFT may not use (30 atoms): 9 s on 4 vCPUs (Intel Xeon).", "r²SCAN+U single point, 9 runs (30 atoms): from 9 s (3×3×3 k-mesh, light settings) to 42 s (3×3×3 k-mesh, spin-polarised, light settings) on 4 vCPUs (AMD EPYC), summing to 3.8 min.", "r²SCAN+U single point, 15 runs (spin-polarised): from 13 s (30 atoms, 32 k-points, light settings) to 2.4 min (30 atoms, 5×5×5 k-mesh) on 16 vCPUs, summing to 8.3 min.", "r²SCAN+U search for the lowest filling of the orbitals, 2 runs (30 atoms, 2×2×2 k-mesh, spin-polarised, light settings): 36 s to 6.2 min each on 4 vCPUs (AMD EPYC).", "r²SCAN+U relaxation (30 atoms, 3×3×3 k-mesh, spin-polarised, 7 steps): 26 s on 16 vCPUs (AMD EPYC).", "r²SCAN+U single point with band energies, 2 runs (30 atoms, 5×5×5 k-mesh, spin-polarised): 46 s (bands at 58 k-points) and 73 s (bands at 69 k-points) on 16 vCPUs (AMD EPYC).", "Together these used 3.6 vCPU-hours."]}}